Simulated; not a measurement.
{"material": "amorphous SiO₂/largely crystalline HfO₂ with an oxide layer of 75% Rb and 25% Ga", "family": "dipole layers between amorphous silica and largely crystalline hafnia", "design": {"dopant": "Ga", "codopant": "Rb", "share": 75}, "added_cations_1e14_per_cm2": {"Ga": 1.81, "Rb": 5.44}, "method": "Learned potentials made this structure. NEP89 quenched the two films, and PET-MAD relaxed them, and then, with every mass set to 25 u, melted the middle of the stack at 5000 K, held it at 3200 K for 4.5 ps, cooled it to 1400 K in 9 ps and then to 100 K, and relaxed it. r²SCAN at 500 eV (PAW, Γ point, dipole correction) then relaxed it for up to 12 steps, towards 0.12 eV/Å. Atoms tagged 0 stayed where the potentials put them, and those tagged 2 moved as one body. The undoped stacks' and crystalline oxides' values were calculated beforehand in the DFT code, with the same PAW files. A threshold shift is the vacuum step of a blank, which is the same stack with a layer of HfO₂, less this stack's.", "check_against_measurements": "This method missed its check: for six elements, differences between mean shifts were 0.32 V off, where 0.25 was allowed and predicting no change gives 0.44. That supports a large change's direction, and not its size. The other quantities are unchecked. No measured shift was compared for Ga. No measured shift was compared for Rb.", "limits": "There is no silicon channel, gate metal or fixed charge, and the layer was put at the interface by hand. The potentials have no explicit long-range electrostatics. PET-MAD's energies favour large dipoles more than r²SCAN's do, so it probably exaggerates differences between layers. The slab's free faces can set its gap. The melt's height is fixed by an assumed volume for each oxide, which the added thickness mostly repeats.", "note": "This is one small glass. Its step scatters from glass to glass by 0.6 to 1.2 V, depending on the layer, so only the mean of many is a prediction. A state's shares are as the DFT code divides it among the atoms, and another division would give other shares.", "zero_of_the_shifts": "The blank only adds HfO₂ to HfO₂, which should shift nothing, yet its vacuum step lies 0.26 ± 0.05 V from that of the stack with no layer, for an unknown cause. So the zero of these shifts is unsure by about that much, and those from the blank were mostly more negative than the measured ones.", "threshold_shift_of_all_cells_V": {"mean": -1.394, "standard_error": 0.114, "cells": 125, "mean_from_the_stack_with_no_layer": -1.127}, "r2SCAN": {"vacuum_step_hafnia_less_silica_eV": -0.082, "slab_gap_eV": 3.403, "highest_filled_state_shares": {"Si": 0.0, "O": 0.91, "Hf": 0.05, "Ga": 0.0, "Rb": 0.04}, "lowest_empty_state_shares": {"Si": 0.07, "O": 0.57, "Hf": 0.03, "Ga": 0.2, "Rb": 0.12}, "threshold_shift_V": -1.446, "largest_force_left_eV_per_angstrom": 0.084, "dopants": {"Ga": {"effective_coordination_number": 3.48, "oxygen_bond_angstrom": 1.813, "share_of_its_oxygens_on_Si": 0.33, "share_of_its_oxygens_on_Hf": 0.5}, "Rb": {"effective_coordination_number": 5.1, "oxygen_bond_angstrom": 2.913, "share_of_its_oxygens_on_Si": 0.35, "share_of_its_oxygens_on_Hf": 0.6}}, "Si_O_Si_bridges": 46, "oxygens_on_one_Si": 4, "O_O_bonds": 0}, "structure_from_the_learned_potentials": {"cell_angstrom": [10.5, 10.5, 29.0], "elements": "Si O O O O O O O O O Si O Si O O Si Si Si O O O O Si O O O O O Si O O Si O O O Si Si O O O O O O O O Si O Si O O Si Si Si O Si Si Si Si O O Si O O Si O O O Si O O Si O O O Hf Hf Hf O O Hf Hf O O O O Hf O O O Hf O O Hf O O O Hf O O Hf Hf Hf O Hf O O O O Hf O Hf O O O Hf Hf O O O O Hf O Hf O Hf O O O O Hf O O O O O O O Hf O O O O Hf Hf Ga O O Rb Rb O Rb Rb O Ga Rb O O Rb", "tags": "10111111100010110000100100100100111111000100100010111111100011001100011121121111111122221112121212122121122122222111212221212212122211211121122211111111111111", "positions_angstrom": [[6.461, 4.135, 11.38], [1.604, 3.578, 8.5], [9.072, 1.67, 9.388], [0.478, 3.051, 10.741], [7.088, 5.55, 11.912], [8.161, 9.71, 9.729], [7.151, 0.322, 11.933], [5.886, 4.539, 9.923], [5.618, 9.299, 10.337], [5.848, 6.997, 8.863], [1.526, 3.075, 6.967], [8.261, 9.441, 5.236], [8.024, 1.674, 12.358], [1.726, 1.472, 6.901], [9.446, 6.558, 12.185], [1.244, 8.828, 11.997], [8.939, 3.014, 5.882], [4.393, 4.19, 6.909], [9.164, 0.213, 7.359], [5.529, 4.785, 5.85], [4.019, 0.773, 10.684], [5.599, 0.946, 6.064], [9.341, 0.075, 5.741], [9.566, 1.261, 11.876], [7.541, 5.536, 7.42], [2.897, 3.779, 6.303], [4.355, 10.363, 13.291], [0.413, 10.182, 5.479], [8.28, 0.438, 8.679], [2.192, 7.483, 12.196], [4.138, 5.215, 8.142], [7.196, 8.347, 5.868], [1.5, 5.48, 10.462], [7.5, 8.181, 11.762], [0.913, 0.64, 9.752], [10.283, 1.613, 10.458], [1.428, 9.631, 9.364], [5.197, 3.717, 12.335], [1.435, 9.415, 7.719], [3.192, 10.084, 5.831], [8.231, 4.339, 5.178], [7.824, 2.056, 13.866], [5.116, 2.912, 7.604], [6.744, 0.899, 8.394], [8.288, 6.663, 9.704], [7.1, 5.345, 5.86], [7.702, 2.66, 6.905], [7.386, 6.855, 8.364], [2.94, 9.18, 9.788], [7.171, 6.848, 5.18], [1.642, 3.909, 10.039], [4.941, 5.764, 9.412], [3.447, 0.569, 12.24], [7.51, 2.929, 11.383], [4.329, 10.014, 9.676], [8.102, 6.691, 11.316], [7.086, 9.556, 10.953], [1.708, 10.411, 6.463], [7.702, 8.119, 7.397], [9.097, 1.572, 5.09], [3.603, 3.538, 12.086], [2.916, 4.954, 12.636], [4.488, 10.1, 8.06], [6.295, 1.896, 7.202], [0.6, 8.733, 10.476], [3.126, 2.156, 12.785], [5.653, 8.899, 5.886], [4.717, 10.113, 6.451], [10.487, 3.394, 6.393], [3.14, 3.488, 10.539], [2.622, 6.114, 11.46], [4.002, 6.316, 10.616], [4.747, 5.975, 23.91], [3.918, 4.09, 18.061], [5.214, 5.838, 18.02], [6.186, 9.478, 22.383], [10.303, 2.549, 18.773], [6.468, 4.057, 18.197], [1.245, 5.891, 20.221], [7.766, 0.81, 19.668], [2.821, 7.69, 19.754], [1.463, 7.707, 18.227], [8.918, 2.469, 20.245], [7.2, 7.516, 17.757], [2.306, 5.977, 23.859], [0.936, 2.477, 22.378], [9.998, 9.477, 23.91], [5.071, 0.728, 22.092], [6.338, 0.89, 18.201], [5.037, 2.494, 18.67], [0.991, 0.673, 18.357], [10.32, 7.727, 22.095], [5.026, 9.722, 18.149], [5.072, 7.726, 22.096], [3.653, 9.574, 19.797], [10.322, 4.228, 22.094], [0.012, 9.324, 18.631], [2.306, 2.477, 23.851], [4.422, 7.719, 18.353], [8.852, 4.225, 23.487], [6.189, 2.477, 22.388], [7.66, 4.136, 19.815], [9.998, 5.976, 23.91], [7.656, 7.862, 19.73], [6.414, 9.472, 20.076], [5.071, 4.226, 22.096], [2.347, 0.724, 21.896], [6.38, 2.489, 20.261], [0.937, 5.978, 22.384], [2.306, 9.48, 23.856], [3.599, 4.224, 23.484], [7.556, 2.479, 23.866], [7.599, 4.222, 21.903], [6.742, 6.005, 20.136], [2.591, 4.246, 19.746], [0.168, 5.946, 18.353], [7.599, 0.732, 21.903], [3.678, 2.488, 20.133], [7.598, 7.726, 21.902], [4.746, 9.476, 23.907], [3.6, 0.725, 23.481], [8.9, 9.635, 19.777], [6.186, 5.975, 22.386], [9.269, 4.439, 18.702], [3.6, 7.725, 23.485], [7.556, 9.48, 23.856], [4.964, 9.666, 16.281], [2.349, 4.228, 21.897], [1.236, 9.433, 20.304], [8.851, 7.726, 23.486], [10.0, 2.475, 23.907], [10.32, 0.726, 22.092], [9.512, 7.313, 19.23], [8.971, 1.266, 18.059], [4.747, 2.474, 23.91], [3.777, 0.957, 18.082], [1.162, 2.481, 20.268], [2.491, 0.725, 19.758], [7.556, 5.978, 23.858], [1.225, 4.117, 18.158], [3.791, 5.867, 19.844], [2.349, 7.726, 21.901], [0.936, 9.477, 22.382], [8.852, 0.726, 23.486], [8.684, 7.564, 16.568], [8.123, 7.725, 14.792], [9.876, 6.15, 16.533], [7.954, 0.166, 15.769], [2.18, 9.82, 15.562], [5.076, 5.8, 16.162], [5.161, 1.673, 14.977], [7.666, 4.589, 15.256], [9.777, 9.019, 16.828], [9.33, 7.777, 13.517], [2.512, 4.971, 15.628], [2.014, 10.247, 12.179], [0.211, 8.864, 13.253], [5.335, 7.92, 14.221]]}, "structure_after_r2SCAN": {"cell_angstrom": [10.5, 10.5, 29.0], "elements": "Si O O O O O O O O O Si O Si O O Si Si Si O O O O Si O O O O O Si O O Si O O O Si Si O O O O O O O O Si O Si O O Si Si Si O Si Si Si Si O O Si O O Si O O O Si O O Si O O O Hf Hf Hf O O Hf Hf O O O O Hf O O O Hf O O Hf O O O Hf O O Hf Hf Hf O Hf O O O O Hf O Hf O O O Hf Hf O O O O Hf O Hf O Hf O O O O Hf O O O O O O O Hf O O O O Hf Hf Ga O O Rb Rb O Rb Rb O Ga Rb O O Rb", "tags": "10111111100010110000100100100100111111000100100010111111100011001100011121121111111122221112121212122121122122222111212221212212122211211121122211111111111111", "positions_angstrom": [[6.563, 4.09, 11.321], [1.604, 3.578, 8.5], [9.123, 1.647, 9.37], [0.532, 2.976, 10.756], [7.18, 5.507, 11.859], [8.197, 9.69, 9.701], [7.183, 0.29, 11.891], [5.98, 4.504, 9.86], [5.684, 9.222, 10.304], [5.848, 6.997, 8.863], [1.526, 3.075, 6.967], [8.261, 9.441, 5.236], [8.101, 1.609, 12.313], [1.726, 1.472, 6.901], [9.58, 6.46, 12.045], [1.369, 8.748, 11.978], [8.939, 3.014, 5.882], [4.393, 4.19, 6.909], [9.164, 0.213, 7.359], [5.529, 4.785, 5.85], [4.116, 0.69, 10.701], [5.599, 0.946, 6.064], [9.341, 0.075, 5.741], [9.624, 1.142, 11.837], [7.541, 5.536, 7.42], [2.897, 3.779, 6.303], [4.47, 10.184, 13.284], [0.413, 10.182, 5.479], [8.28, 0.438, 8.679], [2.295, 7.39, 12.19], [4.138, 5.215, 8.142], [7.196, 8.347, 5.868], [1.586, 5.396, 10.487], [7.586, 8.134, 11.736], [0.975, 0.584, 9.753], [10.336, 1.545, 10.44], [1.486, 9.578, 9.364], [5.294, 3.64, 12.244], [1.435, 9.415, 7.719], [3.192, 10.084, 5.831], [8.231, 4.339, 5.178], [7.966, 1.97, 13.828], [5.116, 2.912, 7.604], [6.744, 0.899, 8.394], [8.331, 6.657, 9.66], [7.1, 5.345, 5.86], [7.702, 2.66, 6.905], [7.386, 6.855, 8.364], [3.001, 9.109, 9.762], [7.171, 6.848, 5.18], [1.694, 3.831, 10.053], [4.994, 5.72, 9.401], [3.576, 0.453, 12.264], [7.619, 2.886, 11.345], [4.388, 9.948, 9.676], [8.188, 6.66, 11.277], [7.143, 9.501, 10.938], [1.708, 10.411, 6.463], [7.702, 8.119, 7.397], [9.097, 1.572, 5.09], [3.703, 3.418, 12.056], [3.015, 4.827, 12.626], [4.488, 10.1, 8.06], [6.295, 1.896, 7.202], [0.686, 8.66, 10.472], [3.288, 2.042, 12.801], [5.653, 8.899, 5.886], [4.717, 10.113, 6.451], [10.487, 3.394, 6.393], [3.185, 3.36, 10.524], [2.716, 6.008, 11.483], [4.091, 6.222, 10.643], [5.563, 5.756, 23.79], [4.692, 3.852, 17.965], [5.985, 5.664, 17.944], [7.002, 9.259, 22.263], [11.08, 2.352, 18.654], [7.244, 3.867, 18.094], [2.038, 5.69, 20.078], [8.562, 0.612, 19.535], [3.58, 7.484, 19.632], [2.231, 7.507, 18.066], [9.726, 2.249, 20.128], [7.9, 7.145, 17.734], [3.122, 5.758, 23.738], [1.752, 2.258, 22.258], [10.814, 9.258, 23.789], [5.887, 0.509, 21.972], [7.116, 0.679, 18.084], [5.82, 2.283, 18.574], [1.749, 0.439, 18.23], [11.136, 7.508, 21.975], [5.795, 9.522, 18.08], [5.888, 7.507, 21.976], [4.428, 9.371, 19.713], [11.138, 4.009, 21.974], [0.776, 9.095, 18.504], [3.122, 2.259, 23.731], [5.159, 7.533, 18.248], [9.668, 4.007, 23.366], [7.005, 2.258, 22.268], [8.448, 3.932, 19.702], [10.814, 5.758, 23.789], [8.456, 7.64, 19.661], [7.202, 9.248, 19.931], [5.887, 4.007, 21.975], [3.163, 0.506, 21.776], [7.189, 2.275, 20.136], [1.753, 5.759, 22.263], [3.122, 9.262, 23.736], [4.415, 4.006, 23.364], [8.372, 2.261, 23.745], [8.415, 4.004, 21.782], [7.533, 5.78, 20.067], [3.379, 4.025, 19.627], [0.955, 5.735, 18.221], [8.415, 0.514, 21.782], [4.476, 2.264, 20.034], [8.414, 7.508, 21.782], [5.562, 9.257, 23.787], [4.416, 0.506, 23.361], [9.681, 9.432, 19.647], [7.002, 5.757, 22.265], [10.062, 4.248, 18.611], [4.416, 7.506, 23.365], [8.372, 9.262, 23.736], [5.77, 9.436, 16.199], [3.165, 4.01, 21.777], [2.008, 9.195, 20.167], [9.667, 7.508, 23.365], [10.816, 2.257, 23.786], [11.136, 0.507, 21.971], [10.292, 7.104, 19.096], [9.725, 1.115, 17.902], [5.563, 2.256, 23.79], [4.543, 0.749, 17.97], [1.964, 2.271, 20.13], [3.262, 0.514, 19.637], [8.372, 5.759, 23.738], [2.006, 3.908, 18.021], [4.577, 5.658, 19.713], [3.165, 7.508, 21.781], [1.752, 9.258, 22.262], [9.668, 0.508, 23.366], [9.359, 7.291, 16.54], [8.554, 7.32, 14.853], [10.63, 5.946, 16.411], [8.626, -0.002, 15.624], [2.816, 9.353, 15.562], [5.741, 5.596, 16.094], [5.522, 1.377, 15.008], [8.279, 4.315, 15.334], [10.4, 8.79, 16.736], [9.652, 7.49, 13.518], [3.285, 4.565, 15.587], [2.132, 10.164, 12.158], [0.34, 8.763, 13.224], [5.807, 7.67, 14.207]]}, "run_times": ["melt and quench of 2 cells with the learned potential PET-MAD, 64 runs (158 atoms): 2,617 to 5,335 s each on 4 vCPUs (AMD EPYC, Intel Xeon).", "r²SCAN relaxation, 125 runs (158 atoms): 124 to 1,173 s each on 16 vCPUs (AMD EPYC, Intel Xeon).", "HSE06 single point, 4 runs (158 atoms): 615 to 832 s each on 16 vCPUs (Intel Xeon)."]}